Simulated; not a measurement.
{"formula": "Mo5Cr4", "space_group": "I4/mmm", "property": "orbital make-up of the electronic states", "method": {"name": "r²SCAN, with Löwdin's projections of the states", "program": "our DFT code", "known_error": "In our tests on 61 crystals, our DFT code and VASP agreed within 0.05 eV on a centre and 1 point on a share nine times in ten, but another choice of orbitals often changes a share by 10 to 60% of itself, and typically moves a centre by 0.1 eV, or by 0.3 for an early metal's d and 0.7 for a metal's p."}, "notes": ["Our DFT code projects the states on free atoms' orbitals, made orthogonal by Löwdin's method, and our own script averages over energy, so counts and shares are approximate.", "A shell's centre is the mean energy of the middle 80% of its filled states, over all its element's atoms, and its marks are the means around their 10% and 90% points. Its count includes its share of the bonds, so a formally empty shell has one too.", "Energies are from the Fermi level, and states are counted down to −17 eV. A shell may have gaps between its marks, so its centre is a mean and needn't be a level. Weight in a distant band can pull a mark far out, and the centre too.", "Densities of states are of both spins, and are converged to about 5%, except beside narrow peaks and in dips. Those at the Fermi level are averaged over about 0.1 eV, so beside a steep edge they take in its tail.", "The rest of the states lies in shells that aren't named, such as most elements' outer s, or in no orbital, as between the atoms. Most metals' empty p shells aren't projected on, so their neighbours' counts and shares take in part of that weight.", "The remaining notes are on the crystal's structure and ground state.", "r²SCAN puts the magnetic metals Cr, Fe and Co too low in energy beside many of their compounds, so one that has been made can seem unstable, most of all where that element is among its competing phases.", "r²SCAN can give a metal moments that are too large, or that the real one lacks, and can choose the wrong order."], "values": {"filled_shells": {"Mo 4d": {"electrons_per_atom": 5.2, "centre_eV": -2.88, "lower_mark_eV": -4.7, "upper_mark_eV": -1.0}, "Cr 3d": {"electrons_per_atom": 5.0, "centre_eV": -2.37, "lower_mark_eV": -4.0, "upper_mark_eV": -1.0}}, "states_at_the_fermi_level_per_eV_per_atom": 0.32, "mean_states_per_eV_per_atom_in_ranges_from_the_fermi_level": {"−1.5 to 0 eV": 0.78, "−0.3 to 0 eV": 0.34, "0 to 0.3 eV": 0.37, "0 to 1.5 eV": 1.05}, "shares_at_the_fermi_level_percent": {"Mo 4d": 46, "Cr 3d": 35, "the rest": 19}, "states_at_the_fermi_level_per_eV_per_atom_of_its_element": {"Mo 4d": 0.27, "Cr 3d": 0.25}}, "structure": {"cell": {"a": 9.196, "c": 3.081}, "sites": [["Mo", "2a", 0, 0, 0], ["Mo", "8h", 0.3309, 0.3309, 0], ["Cr", "8i", 0.3375, 0, 0]], "relaxed_in": "r²SCAN", "starting_structure": "a calculated one from the Alexandria database"}, "ground_state": {"method": "r²SCAN", "program": "our DFT code", "energy_above_hull_meV_per_atom": 131, "magnetic_order": "antiferromagnetic"}, "notes_on_the_results": {"notes": ["Within 1.5 eV of the Fermi level the density of states, per eV and atom and averaged over about 0.1 eV, is highest (1.52) at +1.10 eV. Within 1.5 eV of the Fermi level it is lowest (0.32) at the Fermi level."]}, "run_times": {"this_property": ["Our DFT code, r²SCAN single point with density of states (18 atoms, 192 k-points, 1,029-point k-mesh for the density of states, spin-polarised): 36 s on 16 vCPUs (AMD EPYC)."]}}